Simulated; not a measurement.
{"series": "Y on Si's site in different crystals, at a charge of 0, as a scatterer of heat", "what_changes": "the host, in order of its own conductivity", "about": "These values are gathered from the members' own records, and the series may have further members that aren't given here. A pair of members is compared in the methods that have both. The methods disagree on it if two put it in opposite orders, each by more than any stated margin, and it's otherwise too close to tell if one is within that margin. Signs are counted likewise. A percentage is null where the mean size is within the margin. Agreement between methods doesn't show that they're right.", "quantities": [{"quantity": "the thermal resistivity that 1e20 defects per cm³ add at 300 K, in m K/kW", "methods_and_checks": ["Each value is from VASP's force constants in that method, our T-matrix for one defect, and phono3py's Boltzmann equation, with our own sum over the three lowest branches. HSE06 and PBEsol take part of their force constants from r²SCAN, so the three aren't independent. Scattering by free carriers is left out, and for dopants that give them the measured added resistivity is typically four times r²SCAN's. For other impurities r²SCAN's is typically off by a factor of 1.6, either way. Both missed our pass mark of 1.5. Defects nearly always lower the conductivity, so the tally of signs says little here."], "members": [{"member": "4H-SiC", "note": "It's rough in r²SCAN, for a reason that its own record gives. It's at 2a (0, 0, 0).", "r²SCAN": 5.34}, {"member": "3C-SiC", "r²SCAN": 4.02, "HSE06": 3.98}]}, {"quantity": "the fall in the conductivity, as a mean over directions, at 300 K with 1e20 defects per cm³, in per cent", "methods_and_checks": ["Each value is from VASP's force constants in that method, our T-matrix for one defect, and phono3py's Boltzmann equation, with our own sum over the three lowest branches. HSE06 and PBEsol take part of their force constants from r²SCAN, so the three aren't independent. Scattering by free carriers is left out, and for dopants that give them the measured added resistivity is typically four times r²SCAN's. For other impurities r²SCAN's is typically off by a factor of 1.6, either way. Both missed our pass mark of 1.5. Defects nearly always lower the conductivity, so the tally of signs says little here."], "members": [{"member": "4H-SiC", "note": "It's rough in r²SCAN, for a reason that its own record gives. It's at 2a (0, 0, 0).", "r²SCAN": 68.8}, {"member": "3C-SiC", "r²SCAN": 65.7, "HSE06": 67.3}]}, {"quantity": "the guest's mean stiffness against being moved alone, as a change in per cent from that of the atom that it replaces", "methods_and_checks": ["Each value is from VASP's force constants in that method, our T-matrix for one defect, and phono3py's Boltzmann equation, with our own sum over the three lowest branches. HSE06 and PBEsol take part of their force constants from r²SCAN, so the three aren't independent. Scattering by free carriers is left out, and for dopants that give them the measured added resistivity is typically four times r²SCAN's. For other impurities r²SCAN's is typically off by a factor of 1.6, either way. Both missed our pass mark of 1.5."], "members": [{"member": "4H-SiC", "note": "It's rough in r²SCAN, for a reason that its own record gives. It's at 2a (0, 0, 0).", "r²SCAN": -27.0}, {"member": "3C-SiC", "r²SCAN": -26.0, "HSE06": -27.0}]}]}